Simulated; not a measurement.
{"formula": "Ag4CdGe2S7", "space_group": "Cc", "property": "vacancy", "of": {"defect": "Cd vacancy", "charge": 0}, "method": {"name": "r²SCAN supercell, relaxed in a fixed cell", "program": "dft", "known_error": "In 25 pure metals the vacancy's energy was 0.3 eV from the measured one on average and up to 1.1 eV off, and five vacancies other than O's in compounds with a gap were 0.2 to 1.1 eV too low; no alloy or metallic compound was checked, and of magnetic compounds only two oxides, whose O vacancies were 0.3 and 0.9 eV too high."}, "notes": ["It is in a supercell of 84 atoms that repeats every 10.6 Å.", "In the compound the chemical potential of Cd is at most its element's, and wherever it is lower, the vacancy costs less by as much.", "A hybrid might put the form with bonded anions lowest, since a functional without exact exchange favours holes that are spread out. HSE with 34.5% exact exchange and spin–orbit coupling puts the Te–Te pair of CdTe's Cd vacancy 0.52 eV under the tetrahedral form (Kavanagh et al., arXiv:2103.00984).", "This functional tends to spread holes that may really be localised, with a distortion and a deep level, and no starting structure was made to localise a single one.", "Only the neutral defect was calculated, though in a crystal with a gap a charged one may cost less.", "The remaining notes are on the crystal's structure and ground state.", "r²SCAN puts Cu's and Ag's filled d levels too high, so such a compound's gap is typically 0.6 to 1.1 eV too narrow, and can close."], "structure": {"cell": {"a": 17.568, "b": 6.834, "c": 10.588, "beta": 93.36}, "sites": [["Ag", "4a", 0, 0.1178, 0], ["Ag", "4a", 0.0683, 0.2998, 0.3547], ["Ag", "4a", 0.2182, 0.3148, 0.0744], ["Ag", "4a", 0.2752, 0.1703, 0.4543], ["Cd", "4a", 0.4275, 0.1697, 0.1657], ["Ge", "4a", 0.138, 0.1799, 0.711], ["Ge", "4a", 0.349, 0.3279, 0.7849], ["S", "4a", 0.046, 0.3245, 0.8143], ["S", "4a", 0.1098, 0.1252, 0.1656], ["S", "4a", 0.1636, 0.3421, 0.5412], ["S", "4a", 0.2445, 0.1722, 0.8571], ["S", "4a", 0.3185, 0.3591, 0.2557], ["S", "4a", 0.3895, 0.1852, 0.6127], ["S", "4a", 0.4398, 0.2917, 0.9379]], "relaxed_in": "r²SCAN", "starting_structure": "a calculated one from the Materials Project"}, "values": {"formation_energy_with_its_atom_put_in_its_element_eV": 2.92, "the_same_with_no_atom_moved_eV": 3.47, "element_as": "hcp Cd (space group P6_3/mmc)", "change_of_net_moment_muB": 0.0}, "ground_state": {"method": "r²SCAN", "program": "dft", "energy_above_hull_meV_per_atom": 4, "magnetic_order": "none"}, "notes_on_the_results": {"notes": ["Relaxing moves the nearest atoms: 4 S by 0.21 Å inwards on average.", "The crystal's gap in r²SCAN is 1.15 eV, and the vacancy leaves 2.0 holes in the valence band or near it. Electrons or holes crowd the band of so small a cell, and an estimate of that, 0.08 eV, has been taken off the energy.", "A learned potential (PET-OMat) gave DFT its first guess, and found no other low minimum by pushing the atoms around this vacancy. From the undistorted crystal, DFT reached the same energy. Four further starting structures for DFT had a new bond between two of the vacancy's anions. Those gave no clearly lower form. Also relaxed: the same site from a starting structure with bonded anions, 0.42 eV higher (its largest move is S's 1.12 Å and its shortest new contact is S–S at 2.08 Å); the same site from a starting structure with bonded anions, 0.78 eV higher (its largest move is S's 1.69 Å and its shortest new contact is S–S at 2.06 Å)."]}, "run_times": {"this_property": ["The learned potential PET-OMat, relaxations of a supercell with a vacancy (83 atoms, 1 defect position): 35 s on 16 vCPUs (Intel Xeon).", "r²SCAN relaxation in a fixed cell, 6 runs (4 k-points): from 50 s (83 atoms, 5 steps) to 1.8 min (83 atoms, 11 steps) on 16 vCPUs, summing to 8.5 min.", "r²SCAN relaxation in a fixed cell (83 atoms, 4 k-points, 9 steps): 3.3 min on 4 vCPUs (Intel Xeon 6975P-C).", "r²SCAN single point, 8 runs (83 atoms): from 32 s (4 k-points) to 89 s (8 k-points) on 16 vCPUs (AMD EPYC), summing to 9.4 min.", "r²SCAN single point, 8 runs: from 31 s (28 atoms, 12 k-points) to 3.7 min (83 atoms, 4 k-points, spin-polarised) on 4 vCPUs, summing to 17 min.", "Together these used 6.3 vCPU-hours.", "Its runs, timed or not, include those on the perfect crystal, but not any shared ones behind its element's energy."]}}